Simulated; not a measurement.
{"material": "amorphous Si₅₉Mg₄₁ oxide", "nominal_atomic_percent": {"Mg": 15.83, "O": 61.39, "Si": 22.78}, "how_its_cells_were_made": "The learned potential PET-MAD-S 1.6 cooled 6 melts of about 101 atoms (starting temperature 3700 to 4000 K) at 80 to 88 K/ps, with its pressure corrected to DFT's, to 45% of their starting temperature, and then to 300 K in a few ps. VASP, in r²SCAN+rVV10 without spin, then relaxed each glass's atoms and volume at 0 K. Springs kept the hot anions from pairing. So fast a quench leaves more disorder than a real glass has, and the composition may really crystallise or unmix.", "cells": 6, "density": {"method": "The volume that VASP's r²SCAN+rVV10 gave after the learned potential's quench.", "known_error": "It was 4% from the measured density (root mean square) in 45 oxide glasses and dense films.", "g_per_cm3": 2.65}, "thermal_conductivity": {"method": "Calculated by the harmonic theory of Allen and Feldman, in r²SCAN+rVV10 without spin, by our plane-wave PAW DFT code. That relaxed each cell's atoms again at its volume, to 0.003 eV/Å, and found its force constants by perturbation theory, at 500 eV and Γ. They were interpolated to 4×4×4 wavevectors, with the long-ranged forces of the Born charges. A mode's diffusivity sums its couplings to the others by the heat flux, and we gave that sum's delta function a Gaussian's standard deviation of 1.4 meV, which is four spacings of the lower half of the modes. The modes have Bose–Einstein statistics, and the structure is frozen at every temperature. Anharmonicity, the long free paths of sound waves, any electrons' heat and a film's interfaces are left out.", "known_error": "It usually reads low, and it failed its check on films. For about 55 bulk oxide glasses at room temperature, it gave a median 0.8 of the measured value, and 0.65 to 1.1 for eight in ten. About a quarter of those were measured as diffusivities, which we multiplied by our own heat capacities. For 19 oxide and nitride films the median was 0.8 too, but that range was 0.5 to 1.6, and it predicted the changes between one laboratory's films no better than assuming none. In–Zn and In–Ga–Zn oxides read 0.45 to 0.75, and no oxide of Hf or Zr could be checked. Other temperatures are nearly unchecked, and the cold values can be much lower still, as Si₃N₄'s was at 100 K.", "numerical_tests": "In tests on three to fourteen oxide cells each, other k-points, a higher cutoff or HSE06 moved the value at 300 K by under 2%. Twice the atoms moved Al₂O₃'s by 2%, and SiO₂'s by −1 ± 8%. VASP's force constants, with our own sum, agreed within 3% in two cells.", "at_300_k_w_per_m_k": 1.02, "its_standard_error_over_the_cells": 0.03, "by_cell_at_300_k_w_per_m_k": {"1": 0.985, "2": 1.1, "3": 1.0, "4": 0.911, "5": 1.02, "6": 1.11}, "thermal_diffusivity_at_300_k_mm2_per_s": 0.485, "by_temperature_w_per_m_k": {"100 K": 0.483, "150 K": 0.697, "200 K": 0.844, "250 K": 0.946, "300 K": 1.02, "400 K": 1.12, "500 K": 1.18, "600 K": 1.21}}, "minimum_thermal_conductivity": {"method": "Cahill and Pohl's formula, for comparison, with the speeds of sound from Voigt's averages of VASP's r²SCAN+rVV10 elastic constants. For those a learned potential proposed how the ions follow a strain.", "known_error": "For about 75 oxides and nitrides, the value at 300 K was a median 1.0 times the measured one, and 0.7 to 1.6 for eight in ten. Such cells' Young's moduli average about a fifth under the measured ones, so the speeds are probably a tenth low.", "longitudinal_and_transverse_speeds_km_per_s": [6.47, 3.63], "at_300_k_w_per_m_k": 1.2, "at_high_temperature_w_per_m_k": 1.4}, "thermodynamics": {"method": "Our harmonic sums over the same r²SCAN+rVV10 modes of our DFT code, at constant volume.", "known_error": "They weren't checked against measurements. They leave out anharmonicity, expansion, the glass transition and the configurational entropy.", "heat_capacity_j_per_g_k": {"100 K": 0.274, "150 K": 0.446, "200 K": 0.587, "250 K": 0.7, "300 K": 0.792, "400 K": 0.925, "500 K": 1.01, "600 K": 1.07}, "vibrational_entropy_at_300_k_j_per_k_and_mole_of_atoms": 14.7, "zero_point_energy_mev_per_atom": 94.1}, "vibrations": {"method": "Our sums over the same harmonic r²SCAN+rVV10 modes and Allen–Feldman diffusivities of our DFT code, with the cells pooled. A participation ratio is 1 where all atoms share a mode's energy equally.", "known_error": "They weren't checked against measurements. In four cells of various glasses, VASP's wavenumbers agreed within about 5 cm⁻¹ (root mean square). So small a cell describes the lowest band poorly, and overstates a localised mode's participation ratio.", "columns": ["per cent of the modes", "their mean diffusivity in mm²/s", "per cent of the conductivity at 300 K", "their mean participation ratio at Γ", "per cent of the infrared intensity at Γ, by the Born charges of every cell"], "by_wavenumber_per_cm": {"0 to 100": [4.6, 0.96, 14.1, 0.44, 0.4], "100 to 200": [13.0, 0.678, 27.2, 0.49, 1.9], "200 to 300": [14.7, 0.549, 23.2, 0.44, 4.3], "300 to 400": [13.9, 0.444, 15.9, 0.47, 7.6], "400 to 500": [12.7, 0.361, 10.3, 0.47, 10.8], "500 to 600": [9.6, 0.267, 4.9, 0.37, 8.3], "600 to 700": [5.0, 0.182, 1.4, 0.27, 4.1], "700 to 800": [4.6, 0.149, 0.8, 0.22, 4.8], "800 to 900": [3.1, 0.068, 0.2, 0.1, 6.6], "900 to 1000": [6.9, 0.143, 0.7, 0.16, 21.8], "1000 to 1100": [7.7, 0.212, 0.9, 0.2, 20.1], "1100 to 1200": [3.8, 0.27, 0.4, 0.11, 8.5], "1200 to 1300": [0.4, 0.124, 0.0, 0.03, 0.8]}}, "dielectric_response": {"method": "Perturbation theory in r²SCAN+rVV10 by our DFT code, on a shifted 2×2×2 mesh, with the ions' part from the harmonic modes at Γ. One soft mode can dominate that part in a cell, so these are medians over every cell.", "known_error": "These weren't themselves checked against measurements. In 356 oxide cells both constants were a median 2% above those of a method in VASP, whose static constant erred by about 25% against measured oxides. That one was 1.6 to 1.8 times too high for five of nine films with much La or Zr, and only 0.4 to 0.6 of the four highest measured constants, those of Nb₂O₅, SrTa₂O₆, LaLuO₃ and a bismuth borate.", "electronic_dielectric_constant": 2.48, "static_dielectric_constant": 6.54, "mean_born_charges_e": {"Mg": 2.05, "O": -1.67, "Si": 3.09}}, "run_times": ["r²SCAN+rVV10 relaxation, perturbation theory with a field and Allen–Feldman sums in our DFT code, 6 runs (101 atoms): 401 to 475 s each on 16 vCPUs (AMD EPYC)."]}